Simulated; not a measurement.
{"formula": "ZrGe", "space_group": "Fm-3m", "property": "Bader charges", "method": {"name": "r²SCAN, with Bader's analysis of the density", "program": "our DFT code", "known_error": "In our tests on over 100 crystals, our DFT code's and VASP's mean charges of an element differed by 0.01 e in the median, and by about 0.3 e at most, in perchlorates, where our DFT code's match a calculation with all the electrons."}, "notes": ["A Bader charge is not an oxidation state: in a salt it's usually smaller, and in an alloy it also counts how the atoms share the space.", "Our own script averages the atoms' charges, and gives any maximum of the density on a bond between two like atoms of a non-metal or metalloid to those atoms.", "Electrons between the atoms, as in an electride, count as an atom's unless the density has a maximum there."], "caution": "The crystal's structure or ground state is in some doubt; see the notes after the results.", "values": {"mean_charges_e": {"Zr": 1.55, "Ge": -1.55}, "mean_basin_volumes_Å3": {"Zr": 15.0, "Ge": 25.9}}, "structure": {"cell": {"a": 5.471}, "sites": [["Zr", "4a", 0, 0, 0], ["Ge", "4b", 0.5, 0.5, 0.5]], "relaxed_in": "r²SCAN", "starting_structure": "a calculated one from the Alexandria database"}, "ground_state": {"method": "r²SCAN", "program": "our DFT code", "energy_above_hull_meV_per_atom": 20, "magnetic_order": "none"}, "notes_on_the_results": {"notes": ["The remaining notes are on the crystal's structure and ground state.", "The crystal lies 20 meV per atom above another structure of this formula, one from the Materials Project in space group Pnma."]}, "run_times": {"this_property": ["Our DFT code, r²SCAN single point with Bader charges (2 atoms, 17×17×17 k-mesh): 4 s on 4 vCPUs (AMD EPYC)."]}}